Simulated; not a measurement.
{"formula": "Pb4Zr3TiO12", "space_group": "I4mm", "property": "core-level binding energy in X-ray photoemission", "of": {"line": "Pb 4f7/2"}, "method": {"name": "HSE06 without the valence electrons' spin–orbit coupling, with a core electron taken out of one atom in a supercell of 80 atoms, and the valence electrons relaxed (ΔSCF)", "program": "dft", "known_error": "In our tests without moments, this calculation in HSE06 put 15 measured lines of elements past Ti too low by 0.4 to 2.8 eV, so only differences between one element's crystals should be set against measurements."}, "notes": ["The hole leaves the supercell charged. The DFT code adds 0.35 eV for its periodic images, with the electrons' permittivity of 5.5 to 5.8 that it gives in r²SCAN.", "Counted from the valence band's top, an energy tells as much of that top as of the atom's charge, and a spectrum that is counted from the Fermi level would lie higher.", "The energies are the calculation's own, with no measured line to set their scale. In the supercell, the DFT code's search for a lower state of the electrons was off. Satellites, vibrations and surfaces are left out.", "The remaining notes are on the crystal's structure and ground state.", "The gap in r²SCAN is typically 20 to 30% too narrow, by our tests.", "With spin–orbit coupling a gap in r²SCAN is usually too narrow, so it needn't be nearer the real one than the gap without."], "values": {"binding_energy_from_the_valence_band_top_eV": 135.07, "counted_from": "the valence band's top"}, "structure": {"cell": {"a": 8.148, "c": 8.56}, "sites": [["Pb", "8c", 0.2385, 0.2385, 0], ["Zr", "2a", 0, 0, 0.2901], ["Zr", "4b", 0, 0.5, 0.2836], ["Ti", "2a", 0, 0, 0.774], ["O", "2a", 0, 0, 0.0598], ["O", "2a", 0, 0, 0.57], ["O", "4b", 0, 0.5, 0.0535], ["O", "8d", 0.2405, 0, 0.8204], ["O", "8d", 0.2511, 0, 0.3276]], "relaxed_in": "r²SCAN", "starting_structure": "an ordered model of a disordered alloy, made by putting other elements into a structure from the Materials Project or the Crystallography Open Database and relaxing it with the learned potential PET-OMat"}, "ground_state": {"method": "r²SCAN", "program": "dft", "energy_above_hull_meV_per_atom": 40, "magnetic_order": "none"}, "notes_on_the_results": {"notes": ["The same calculation in plain r²SCAN gives 136.65 eV. Part of that difference is the core's own, and alike in all of the element's crystals.", "The remaining notes are on the crystal's structure and ground state.", "Another structure of this formula, one from the Materials Project in space group Pm, lies 9 meV per atom below the crystal."]}, "run_times": {"this_property": ["HSE06 single point (20 atoms, 16 k-points): 27 s on 16 vCPUs (AMD EPYC).", "r²SCAN DFPT permittivity and Born charges with their ground state (20 atoms, 4×4×4 k-mesh, further k-points of its own for the field's response): 21 s on 16 vCPUs (AMD EPYC).", "pydefect, image-charge correction: 2 s on 4 vCPUs (AMD EPYC).", "HSE06 ΔSCF core-level binding energy from a ground state and a spin-polarised core-hole run (80 atoms, 4 k-points): 15 min on 32 vCPUs (AMD EPYC).", "r²SCAN single point (20 atoms, 16 k-points): 6 s on 4 vCPUs (AMD EPYC).", "r²SCAN ΔSCF core-level binding energy from a ground state and a spin-polarised core-hole run (80 atoms, 4 k-points): 58 s on 16 vCPUs (AMD EPYC).", "Together these used 8.6 vCPU-hours."]}}